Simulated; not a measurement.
{"formula": "Ba3Zn3Al", "space_group": "Cmcm", "property": "orbital make-up of the electronic states", "method": {"name": "r²SCAN, with Löwdin's projections of the states", "program": "our DFT code", "known_error": "In our tests on 61 crystals, our DFT code and VASP agreed within 0.05 eV on a centre and 1 point on a share nine times in ten, but another choice of orbitals often changes a share by 10 to 60% of itself, and typically moves a centre by 0.1 eV, or by 0.3 for an early metal's d and 0.7 for a metal's p."}, "notes": ["Our DFT code projects the states on free atoms' orbitals, made orthogonal by Löwdin's method, and our own script averages over energy, so counts and shares are approximate.", "A shell's centre is the mean energy of the middle 80% of its filled states, over all its element's atoms, and its marks are the means around their 10% and 90% points. Its count includes its share of the bonds, so a formally empty shell has one too.", "In our tests against measurement (in arXiv:1505.05245 and arXiv:2007.11150), r²SCAN put the d states of Zn and Cd 1.6 to 3.2 eV too high.", "Energies are from the Fermi level, and states are counted down to −17 eV. A shell may have gaps between its marks, so its centre is a mean and needn't be a level. Weight in a distant band can pull a mark far out, and the centre too.", "Densities of states are of both spins, and are converged to about 5%, except beside narrow peaks and in dips. Those at the Fermi level are averaged over about 0.1 eV, so beside a steep edge they take in its tail.", "The rest of the states lies in shells that aren't named, such as most elements' outer s, or in no orbital, as between the atoms. Most metals' empty p shells aren't projected on, so their neighbours' counts and shares take in part of that weight.", "The empty d shell of Ba is projected on for the shares, and not for the counts.", "The d shell of Ba is wide enough to take in part of the neighbours' states, so its weight at the Fermi level can be too high.", "These states are calculated without spin–orbit coupling, which would split Ba 5p."], "values": {"filled_shells": {"Ba 5p": {"electrons_per_atom": 6.0, "centre_eV": -14.21, "lower_mark_eV": -14.5, "upper_mark_eV": -14.0}, "Zn 3d": {"electrons_per_atom": 10.0, "centre_eV": -7.34, "lower_mark_eV": -7.5, "upper_mark_eV": -7.1}, "Al 3p": {"electrons_per_atom": 3.7, "centre_eV": -1.67, "lower_mark_eV": -5.4, "upper_mark_eV": -0.3}}, "states_at_the_fermi_level_per_eV_per_atom": 0.51, "mean_states_per_eV_per_atom_in_ranges_from_the_fermi_level": {"−1.5 to 0 eV": 0.62, "−0.3 to 0 eV": 0.63, "0 to 0.3 eV": 0.5, "0 to 1.5 eV": 0.88}, "shares_at_the_fermi_level_percent": {"Ba 5d": 61, "Al 3p": 13, "the rest": 26}, "states_at_the_fermi_level_per_eV_per_atom_of_its_element": {"Ba 5d": 0.73, "Zn 3d": 0.006, "Al 3p": 0.45}}, "structure": {"cell": {"a": 4.558, "b": 12.368, "c": 15.495}, "sites": [["Ba", "4c", 0, 0.0065, 0.25], ["Ba", "8f", 0, 0.2674, 0.6019], ["Zn", "4c", 0, 0.3087, 0.25], ["Zn", "8f", 0, 0.4447, 0.076], ["Al", "4a", 0, 0, 0]], "relaxed_in": "r²SCAN", "starting_structure": "a calculated one from the Alexandria database"}, "ground_state": {"method": "r²SCAN", "program": "our DFT code", "energy_above_hull_meV_per_atom": 23, "magnetic_order": "none"}, "notes_on_the_results": {"notes": ["Within 1.5 eV of the Fermi level the density of states, per eV and atom and averaged over about 0.1 eV, is highest (1.27) at +0.65 eV. Within 1.5 eV of the Fermi level it is lowest (0.40) at −1.10 eV."]}, "run_times": {"this_property": ["Our DFT code, r²SCAN single point with density of states, 2 runs (14 atoms, 192 k-points, 1,125-point k-mesh for the density of states): 59 to 65 s each on 16 vCPUs (AMD EPYC).", "Of these, the runs added for the analysis of the shells (methods run: r²SCAN) used 17 vCPU-minutes.", "Of these, the runs added for the analysis of the Fermi level (methods run: r²SCAN) used 16 vCPU-minutes.", "A calculation may also rest on runs that weren't added for it."]}}